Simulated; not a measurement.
{"formula": "SiC", "space_group": "P6_3mc", "property": "point defect", "of": {"defect": "Sc on C's site", "site": ["C", "2b", "1/3", "2/3", 0.4381]}, "method": {"name": "r²SCAN supercell at one k-point, searched from several starting structures in PBEsol, corrected for its size, and set against HSE06's band edges, with the energies of the states that are stable or nearly so from a larger supercell of 184 atoms", "program": "VASP 6.6.1, with our DFT code for the band edges and the permittivity, and pydefect 0.10.1 for the correction", "known_error": "This sort of defect wasn't checked systematically, but donors' levels deeper than 0.1 eV were 0.4 eV from measured ones on average, and anion vacancies' 0.6 eV; formation energies were 0.5 eV off for Schottky and Frenkel pairs, nearly all in halides, and a like calculation of neutral oxygen vacancies was 0.8 eV off; those tests had no larger supercell. This method failed a later check on 3d metals on a host atom's site, though it would have passed without the cases in Ge. It missed 8 of 35 measured levels, and we allowed at most a fifth. With each missed one put at a band edge, it was off by 19% of the gap on average, and a guess of mid-gap by 23%. That leaves out 10 more, which it hadn't been run for. Of the 19 in hosts other than Ge it missed 1, and was off by 10%, against that guess's 24%."}, "notes": ["Where Sc has a partly filled d or f shell, its levels are less sure, since r²SCAN misplaces such a shell.", "The remaining notes are on the crystal's structure and ground state.", "A crystal with this formula and space group has been made, but this one began from another, predicted structure, and needn't have the same arrangement of atoms.", "The gap in r²SCAN is typically 20 to 30% too narrow, by our tests."], "caution": "Some of these results are doubtful; see the notes after them.", "structure": {"cell": {"a": 3.078, "c": 10.076}, "sites": [["Si", "2a", 0, 0, 0], ["Si", "2b", "1/3", "2/3", 0.2501], ["C", "2a", 0, 0, 0.1874], ["C", "2b", "1/3", "2/3", 0.4381]], "relaxed_in": "r²SCAN", "starting_structure": "a calculated one from the Alexandria database"}, "values": {"host_band_gap_eV": 3.14, "stable_charges": [3, 2, 1, 0], "further_charges_may_be_stable": true, "transition_levels": [{"charges": "+3/+2", "above_valence_band_eV": 0.62, "below_conduction_band_eV": 2.52}, {"charges": "+2/+1", "above_valence_band_eV": 1.1, "below_conduction_band_eV": 2.04}, {"charges": "+1/0", "above_valence_band_eV": 2.58, "below_conduction_band_eV": 0.56, "kind": "electron localised at the defect"}], "formation_energy_with_fermi_level_at_valence_band_top_eV": {"+3": 5.4, "+2": 6.02, "+1": 7.12, "0": 9.71, "-1": 12.9, "-2": 16.41}, "formation_energy_with_fermi_level_in_mid_gap_eV": 8.69, "growth_for_these_energies": {"favours_the_defect": "most", "chemical_potentials_from_elements_at_0_K_eV": {"Sc": -1.21, "C": -0.07}, "in_equilibrium_with": ["solid ScSi from the Materials Project"]}, "unpaired_electrons": {"+3": 2, "+2": 1, "+1": 0, "0": 1}}, "ground_state": {"method": "r²SCAN", "program": "our DFT code", "energy_above_hull_meV_per_atom": 0, "magnetic_order": "none"}, "notes_on_the_results": {"notes": ["Charges from +3 to −2 were calculated, in a supercell of 96 atoms whose images lie 10.1 Å apart. There, at one mean-value k-point, away from Γ, VASP relaxed 59 defect structures with PBEsol, and then, with r²SCAN, the best at each charge that the defect held. A relaxation stops, often at its first step in the second functional, once it is predicted to gain under 4 meV more in the first or 8 meV in the second, and that gain is counted. One that runs out of steps may have up to 50 meV left. The size correction (after Kumagai and Oba) uses a static permittivity of 9.8 to 10.4 by axis. Each of two sites of C had its own search through the charges. The numbers here are for the site C2, on which the defect costs least in r²SCAN, to within 0.05 eV, at a charge of 0.", "Aligned by the mean electrostatic potential, HSE06's valence-band top lies 0.49 eV below r²SCAN's, and its conduction-band bottom 0.04 eV above r²SCAN's, whose gap is 2.61 eV with the supercell's settings. Unless it is said below, a deep level stays put while those edges move, so its depth changes by that edge's shift.", "With r²SCAN, VASP also relaxed the states that are stable or nearly so in a larger supercell, of 184 atoms whose images lie 13.0 Å apart, and corrected them likewise. That changed their energies by −0.05 eV at +3, +0.01 eV at +2, −0.03 eV at +1, +0.01 eV at 0, +0.02 eV at 0 with the electron trapped and −0.02 eV at −1. The results include those changes, while the structures and any other state's energy are the first cell's. Counting from the valence-band top, the first cell alone gave (+3/+2) at 0.56 eV; (+2/+1) at 1.13 eV; (+1/0) at 2.54 eV.", "At the level (+1/0) the electron is localised on a single Sc (one with 5 C neighbours). Its energy is taken from the orbital that it fills, in the distorted cell with that orbital empty, since r²SCAN would spread it out, and moves with the conduction-band bottom from r²SCAN to HSE06. It isn't known whether the defect can turn negative, since no starting structure put a second electron into the first one's distortion.", "At a charge of +1, it has 4 C at 2.19 to 2.46 Å and 6 Si at 2.25 to 2.66 Å, where C had 4 Si at 1.89 Å (of which 1 Si is now 3.04 Å away), and lies 1.5 Å off the site. At a charge of +2, with one unpaired electron and 41% of the atoms' spin on one Sc, it has 4 C at 2.20 to 2.43 Å and 5 Si at 2.22 to 2.49 Å, where C had 4 Si at 1.89 Å (of which 1 Si is now 3.19 Å away), and lies 1.5 Å off the site. At a charge of +3, with two unpaired electrons and 47% of the atoms' spin on one Sc, it has 4 C at 2.19 to 2.43 Å and 5 Si at 2.30 to 2.49 Å, where C had 4 Si at 1.89 Å (of which 1 Si is now 3.31 Å away), and lies 1.5 Å off the site. At a charge of 0 the defect has the localised electron. 57% of its orbital is on one Sc. The Sc's 5 bonds to C, of 2.19 to 2.86 Å, lengthen by between 0.00 and 0.04 Å.", "The levels on the other site are only for information, and are from r²SCAN's energies in the first supercell, counted from HSE06's valence-band top. On C1 it costs 0.21 eV more in mid-gap, and has (+3/+2) at 1.02 eV; (+2/+1) at 1.82 eV; (+1/0) at 2.56 eV.", "These further numbers aren't settled. The distortion that traps the electron costs 0.28 eV, so that its light would peak at 2.31 eV.", "The supercell's shape and volume were held, and the strain around this Sc reaches its images, so the formation energies may be too high or too low.", "The size correction reaches 1.8 eV in the first supercell, so the energy at a charge of +3 is less sure. No charge more positive than +3 was calculated, though it may reach one, so a level may be missing, and the formation energy too high. Each charge's spin was chosen at a k-point that splits degenerate levels, and in PBEsol unless another came close there, so a higher one may be the true one. Only the nearest neighbours are listed, so longer bonds may be left out. An element's sites are numbered in the order in which the structure lists them. HSE06 often makes so wide a gap too narrow, by a few tenths of an eV or, in the widest, by over 2 eV, so levels may lie further from one edge or both than is given, and one just inside the true gap may be missed. The edges' error also passes into the formation energies of charged states, and of those with a shallow or localised carrier.", "The functionals r²SCAN, HSE06 and DD-RSH-CAM agree that this defect can turn positive (a donor level), but not on whether it can also turn negative (an acceptor level): in r²SCAN it is stable at a charge of +3, +2, +1 and 0; in HSE06 and DD-RSH-CAM at +3, +2, +1, 0 and −1. A level counts here however deep it is, and needn't dope the crystal. Further charges may be stable in each. Of the levels that can be compared, (+1/0) differs most: r²SCAN, HSE06 and DD-RSH-CAM put it 82%, 88% and 87% of the way up their gaps, and differ by 6% of the gap. These results aren't independent: each hybrid starts from r²SCAN's structures and spins and tries no other charge, and r²SCAN takes HSE06's band edges.", "Across a series of dopants on C's site in this crystal, r²SCAN, HSE06 and DD-RSH-CAM mostly agree on the trend of the levels that all three give as values. Among 26 dopants, 612 pairs of those levels have the same charges and lie at least 5% of the gap apart in some functional, and all three put 551 of these pairs in the same order. That leaves out any level that one of them doesn't settle, on which they may agree less. On whether a dopant can turn positive, negative, both or neither anywhere in the gap, they agree for 20 of the 24 whose stable charges all three give."]}, "run_times": {"this_property": ["Our DFT code, r²SCAN single point (8 atoms, 192 k-points): 10 s on 4 vCPUs (Intel Xeon).", "Our DFT code, HSE06 single point with band energies (8 atoms, 192 k-points, bands at 2 k-points): 10 s on 16 vCPUs (Intel Xeon).", "Our DFT code, r²SCAN single point with band energies (8 atoms, 300 k-points, bands at 4 k-points): 7 s on 4 vCPUs (Intel Xeon).", "Our DFT code, r²SCAN DFPT Γ-point phonons, permittivity and Born charges with their ground state (8 atoms, 192 k-points, further k-points of its own for the field's response): 13 s on 16 vCPUs (Intel Xeon).", "pydefect, finite-size charge corrections, 75 runs: 1 to 5 s each on 4 vCPUs (AMD EPYC), summing to 3.1 min.", "Its runs, timed or not, include those on the perfect crystal, and any on an element, but not those behind its hull of competing phases."]}}